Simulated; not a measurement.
{"material": "amorphous Si₃₈Ba₃₅B₂₇ oxide", "nominal_atomic_percent": {"B": 10.74, "Ba": 13.92, "O": 60.24, "Si": 15.11}, "how_its_cells_were_made": "The learned potential PET-MAD-S 1.6 cooled 6 melts of about 99 atoms (starting temperature 4100 to 4500 K) at 110 to 120 K/ps, with its pressure corrected to DFT's, to 45% of their starting temperature, and then to 300 K in a few ps. VASP, in r²SCAN+rVV10 without spin, then relaxed each glass's atoms and volume at 0 K. Springs kept the hot anions from pairing. So fast a quench leaves more disorder than a real glass has, and the composition may really crystallise or unmix.", "cell": "Number 2 of 6. One cell's values scatter about the glass's.", "atoms_in_the_cell": {"B": 12, "Ba": 14, "O": 62, "Si": 15}, "structure": {"method": "A learned potential's quench, last relaxed in r²SCAN+rVV10 by our DFT code.", "cubic_cell_side_angstrom": 11.484, "positions_angstrom": {"B": [[7.52, 11.24, 4.6], [9.94, 4.14, 1.77], [11.05, 0.01, 10.54], [9.18, 10.95, 6.34], [6.11, 1.13, 10.86], [8.47, 3.84, 7.37], [0.82, 5.41, 9.23], [3.85, 2.22, 10.11], [6.27, 7.13, 7.8], [11.38, 1.74, 4.06], [6.09, 1.61, 4.75], [1.68, 9.32, 4.02]], "Ba": [[1.27, 4.3, 4.68], [8.75, 0.45, 1.49], [1.58, 0.21, 1.38], [2.73, 0.9, 5.3], [4.89, 10.09, 2.34], [4.66, 6.0, 3.11], [11.08, 1.73, 7.94], [0.3, 9.05, 7.69], [6.6, 1.01, 7.85], [3.68, 7.4, 10.56], [7.85, 3.93, 10.74], [8.71, 3.31, 4.2], [1.36, 4.36, 0.79], [8.31, 8.0, 4.53]], "O": [[5.5, 11.43, 11.29], [6.0, 2.36, 3.61], [5.19, 1.34, 5.66], [1.05, 1.95, 3.41], [3.62, 5.46, 0.84], [6.93, 7.96, 8.65], [3.43, 7.18, 5.88], [0.98, 8.17, 4.64], [1.17, 4.03, 9.09], [7.1, 10.81, 3.42], [10.5, 0.71, 3.54], [7.71, 6.97, 10.92], [8.62, 2.98, 8.34], [1.25, 6.11, 10.26], [5.95, 7.87, 1.32], [3.58, 3.58, 3.52], [10.97, 7.04, 2.73], [3.95, 1.14, 2.43], [4.98, 5.1, 5.99], [8.97, 3.24, 1.54], [5.59, 4.94, 10.68], [4.41, 10.58, 9.05], [4.51, 9.49, 6.71], [8.47, 7.04, 1.9], [1.71, 8.85, 2.56], [5.26, 3.45, 1.46], [2.94, 5.15, 7.62], [10.45, 7.83, 0.3], [11.36, 11.07, 9.33], [3.17, 0.96, 10.49], [3.04, 9.53, 4.52], [11.48, 5.93, 8.2], [2.29, 10.87, 7.3], [2.71, 8.57, 8.5], [7.42, 1.32, 10.96], [8.21, 9.24, 0.52], [11.21, 1.18, 11.19], [10.77, 4.17, 2.82], [0.94, 10.57, 4.1], [3.53, 2.69, 8.76], [9.01, 0.1, 7.47], [10.44, 10.7, 5.77], [10.44, 10.47, 11.45], [1.83, 2.89, 6.8], [5.37, 8.3, 4.44], [7.24, 3.93, 6.67], [9.92, 9.67, 3.27], [9.51, 4.65, 6.84], [8.1, 10.43, 5.57], [4.97, 6.8, 8.03], [10.95, 2.34, 5.2], [9.92, 7.31, 6.6], [7.43, 1.11, 5.0], [3.46, 3.23, 11.08], [6.97, 6.58, 6.76], [7.14, 5.41, 4.42], [9.28, 8.72, 9.66], [1.92, 6.16, 2.97], [10.09, 5.26, 0.83], [3.35, 9.98, 0.04], [5.34, 2.02, 10.11], [8.94, 6.17, 8.85]], "Si": [[4.57, 2.59, 2.73], [7.44, 7.79, 0.84], [4.03, 11.07, 10.57], [10.0, 6.07, 7.55], [4.02, 6.07, 6.89], [6.6, 5.23, 5.89], [1.02, 7.45, 3.15], [4.13, 8.63, 5.38], [9.65, 9.11, 11.21], [10.04, 6.78, 1.45], [10.78, 10.66, 4.13], [4.55, 4.3, 0.2], [3.39, 9.89, 7.91], [8.24, 7.47, 9.48], [2.42, 3.62, 8.08]]}}, "density": {"method": "The volume that VASP's r²SCAN+rVV10 gave after the learned potential's quench.", "known_error": "It was 4% from the measured density (root mean square) in 45 oxide glasses and dense films.", "g_per_cm3": 3.8}, "thermal_conductivity": {"method": "Calculated by the harmonic theory of Allen and Feldman, in r²SCAN+rVV10 without spin, by our plane-wave PAW DFT code. That relaxed the cell's atoms again at its volume, to 0.003 eV/Å, and found its force constants by perturbation theory, at 500 eV and Γ. They were interpolated to 4×4×4 wavevectors, with the long-ranged forces of the Born charges. A mode's diffusivity sums its couplings to the others by the heat flux, and we gave that sum's delta function a Gaussian's standard deviation of 1.3 meV, which is four spacings of the lower half of the modes. The modes have Bose–Einstein statistics, and the structure is frozen at every temperature. Anharmonicity, the long free paths of sound waves, any electrons' heat and a film's interfaces are left out.", "known_error": "It usually reads low, and it failed its check on films. For about 55 bulk oxide glasses at room temperature, it gave a median 0.8 of the measured value, and 0.65 to 1.1 for eight in ten. About a quarter of those were measured as diffusivities, which we multiplied by our own heat capacities. For 19 oxide and nitride films the median was 0.8 too, but that range was 0.5 to 1.6, and it predicted the changes between one laboratory's films no better than assuming none. In–Zn and In–Ga–Zn oxides read 0.45 to 0.75, and no oxide of Hf or Zr could be checked. Other temperatures are nearly unchecked, and the cold values can be much lower still, as Si₃N₄'s was at 100 K.", "at_300_k_w_per_m_k": 0.452, "along_x_y_and_z_at_300_k_w_per_m_k": [0.468, 0.428, 0.459], "by_temperature_w_per_m_k": {"100 K": 0.294, "150 K": 0.357, "200 K": 0.399, "250 K": 0.429, "300 K": 0.452, "400 K": 0.485, "500 K": 0.507, "600 K": 0.522}}, "dielectric_response": {"method": "Perturbation theory in r²SCAN+rVV10 by our DFT code, on a shifted 2×2×2 mesh, with the ions' part from the harmonic modes at Γ. One soft mode can dominate that part in a cell.", "known_error": "These weren't themselves checked against measurements. In 356 oxide cells both constants were a median 2% above those of a method in VASP, whose static constant erred by about 25% against measured oxides. That one was 1.6 to 1.8 times too high for five of nine films with much La or Zr, and only 0.4 to 0.6 of the four highest measured constants, those of Nb₂O₅, SrTa₂O₆, LaLuO₃ and a bismuth borate.", "electronic_dielectric_constant": 2.68, "static_dielectric_constant": 8.49, "mean_born_charges_e": {"B": 2.08, "Ba": 2.64, "O": -1.74, "Si": 3.07}}, "run_times": ["r²SCAN+rVV10 relaxation, perturbation theory with a field and Allen–Feldman sums in our DFT code (103 atoms): 530 s on 16 vCPUs (AMD EPYC)."]}